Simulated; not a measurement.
{"material": "P4/mmm TiAlN₂(001) [rock salt (100)] on Pnma PdGe(011)", "family": "joints between two conductors", "design": {"substrate": "PdGe", "film": "TiAlN2", "fit": 1}, "method": "One abrupt interface between two stoichiometric slabs in vacuum, at 0 K, with the film strained to the substrate. Indices are on the axes of each space group's standard setting. Each crystal was relaxed beforehand in r²SCAN+rVV10 in VASP. The learned potential PET-MAD ranked its faces and endings, and with D3 chose the arrangement, and but for magnetic metals and some other magnets set the film's thinning and inner displacements and each slab's far face, which DFT holds as they are. r²SCAN+rVV10 in our DFT code (PAW, 480 eV, dipole correction) relaxed up to 6 Å on each side of the interface, and the same atoms of each slab alone, for up to three pairs of endings. The values are those of the pair with the highest work of separation less the cost of its two cuts, which is the potential's less what the bare slabs gain in DFT.", "check_against_measurements": {"summary": "The works were compared with published values for 30 pairs. The 6 pairs of solid elements, whose values rest on estimated surface energies, were 0.27 J/m² off (root mean square), but the 24 of a metal on a carbide, nitride or boride, mostly measured as liquid drops and then raised by 28% (the median by which the solid metals' calculated surface energies exceed their liquids' measured surface tensions), were 1.3 J/m² too high on average, and their differences hardly beat predicting none (1.15 against 1.26 J/m²). The work functions of 41 faces, nearly all of elements, were 0.31 eV off, and 0.11 eV too low on average. Works between other compounds, and the distance, are unchecked. About a fifth of the library was added after this comparison: most of its magnets, ordered alloys and semimetals, every crystal of over 24 atoms, and those with Pr, Nd or a noble gas.", "properties": {"work of separation": {"bar": "missed, with an error in a change of 1.18 J/m², against a bar of 0.45 and 1.44 for predicting no change", "least_change_taken_as_resolved": "1.45 J/m²"}, "contact potential": {"bar": "missed, with an error in a change of 0.41 eV, against a bar of 0.30 and 0.82 for predicting no change", "least_change_taken_as_resolved": "0.45 eV"}}}, "warnings": ["Under this face, TiAlN₂'s ordered cell has planes with unlike shares of Al and Ti, where a random alloy's are alike. So its bare levels and the values belong to this ordering and ending, and needn't be the alloy's.", "TiAlN₂ is a small ordered cell, which stands for a crystal whose mixed atoms are usually disordered.", "Nothing tests how far the two crystals would react in time, or whether this interface could be grown. Other faces, endings or oxygen contents can give very different values."], "substrate": {"formula": "PdGe", "space_group": "Pnma", "lattice_lengths_A": [5.766, 3.518, 6.301], "face": "(011)", "cells_in_the_ending": 1, "outer_planes_before_relaxing": "Ge₂, Pd₂ at 0.8 Å, Pd₂ at 1.2 Å, Ge₂ at 2.0 Å", "on_the_relaxed_bare_face": "each element's outermost atom lies at a depth of 0.0 Å for Ge and 0.9 Å for Pd", "bare_work_function_eV": 4.71}, "film": {"formula": "TiAlN2", "space_group": "P4/mmm", "lattice_lengths_A": [2.923, 2.923, 4.207], "face": "(001)", "cells_in_the_ending": 1, "outer_planes_before_relaxing": "TiN, AlN at 2.1 Å", "on_the_relaxed_bare_face": "each element's outermost atom lies at a depth of 0.0 Å for N, 0.1 Å for Ti and 2.1 Å for Al", "note": "The lattice lengths are the unstrained crystal's, and the bare levels the strained film's.", "bare_work_function_eV": 1.62}, "fit": "10 cells of TiAlN₂(001) on 2 of PdGe(011), with [100] along [100], in 83.2 Å² and 184 atoms; the film is strained by −1.2% and −1.4% in the plane and +1.3% along its normal", "values": {"work_of_separation_J_per_m2": 2.0, "shortest_distance_across_A": 2.5, "contact_potential_eV": -3.08}, "standard_errors": {}, "definitions": {"work_of_separation_J_per_m2": "The energy to part the interface into two relaxed slabs, with the film still strained.", "shortest_distance_across_A": "The shortest distance between an atom of the substrate and one of the film.", "contact_potential_eV": "The film's work function less the substrate's, on the bare faces that join."}, "search": ["the learned potential PET-MAD, with D3's dispersion, relaxed 32 placings of 2 pairs of endings, and has a work of separation of 1.87 J/m² for this one", "PdGe ends, before relaxing and in one cell of its face, in Ge₂, Pd₂ at 0.8 Å, Pd₂ at 1.2 Å, Ge₂ at 2.0 Å", "TiAlN₂ ends, before relaxing and in one cell of its face, in TiN, AlN at 2.1 Å", "TiAlN₂'s indices are on its ordered cell's axes, and its (001) is the (100) face of its parent rock salt"], "other_endings": ["in the same DFT with TiAlN₂ ending in AlN, TiN at 2.1 Å, which ranks 0.68 J/m² behind: contact potential −2.23 eV and work of separation 1.33 J/m², with a bare work function of 2.48 eV for TiAlN₂ and N–Ge nearest across (its joined cell's furthest atom, of Al, moved 0.55 Å)"], "bonding": "shortest distance across 2.50 Å (N–Ge, the film's atom first); contacts within 1.17 times their covalent radii and 0.7 Å of both atoms' shortest: Ti–Ge 13.2 per nm² at 2.57–3.14 Å, Ti–Pd 10.8 per nm² at 2.73–3.44 Å", "structure": {"cell_A": [[5.766, 0.0, 0.0], [0.0, 14.434, 0.0], [0.0, 0.0, 38.4]], "symbols": "Ge Ge Pd Pd Pd Pd Ge Ge Ge Ge Pd Pd Pd Pd Ge Ge Ge Ge Pd Pd Pd Pd Ge Ge Ge Ge Pd Pd Pd Pd Ge Ge Ge Ge Pd Pd Pd Pd Ge Ge Ge Ge Pd Pd Pd Pd Ge Ge Ge Ge Pd Pd Pd Pd Ge Ge Ge Ge Pd Pd Pd Pd Ge Ge Al N Ti N Al N Ti N Al N Ti N Al N Ti N Al N Ti N Al N Ti N Al N Ti N Al N Ti N Al N Ti N Al N Ti N Al N Ti N Al N Ti N Al N Ti N Al N Ti N Al N Ti N Al N Ti N Al N Ti N Al N Ti N Al N Ti N Al N Ti N Al N Ti N Al N Ti N Al N Ti N Al N Ti N Al N Ti N Al N Ti N Al N Ti N Al N Ti N Al N Ti N Al N Ti N", "substrate_atoms": 64, "positions_from_the_learned_potential_A": [[1.9, 0.42, 7.29], [1.0, 4.03, 7.29], [2.86, 2.59, 8.15], [0.03, 6.2, 8.15], [2.81, 5.48, 8.39], [0.08, 1.88, 8.39], [3.95, 0.41, 9.08], [4.71, 4.02, 9.08], [1.78, 2.06, 10.28], [1.1, 5.67, 10.28], [2.93, 4.19, 11.08], [5.72, 0.58, 11.08], [2.88, 7.17, 11.41], [0.01, 3.56, 11.41], [3.95, 2.08, 12.23], [4.7, 5.69, 12.23], [1.8, 3.81, 13.31], [1.08, 0.21, 13.31], [2.89, 5.93, 14.13], [5.75, 2.34, 14.14], [2.86, 1.7, 14.48], [0.03, 5.31, 14.54], [3.97, 3.82, 15.3], [4.69, 0.22, 15.27], [1.8, 5.47, 16.43], [1.08, 1.9, 16.41], [2.95, 0.43, 17.19], [5.72, 4.01, 17.31], [2.85, 3.33, 17.49], [5.75, 6.9, 17.43], [3.91, 5.47, 18.36], [4.75, 1.87, 18.24], [1.9, 7.64, 7.29], [1.0, 11.25, 7.29], [2.86, 9.81, 8.15], [0.03, 13.42, 8.15], [2.81, 12.7, 8.39], [0.08, 9.09, 8.39], [3.95, 7.63, 9.08], [4.71, 11.23, 9.08], [1.78, 9.28, 10.28], [1.1, 12.89, 10.28], [2.93, 11.41, 11.08], [5.72, 7.8, 11.08], [2.88, 14.39, 11.41], [0.01, 10.78, 11.41], [3.95, 9.3, 12.23], [4.7, 12.91, 12.23], [1.81, 11.02, 13.31], [1.06, 7.4, 13.31], [2.91, 13.17, 14.12], [5.75, 9.54, 14.12], [2.83, 8.91, 14.5], [0.05, 12.52, 14.45], [3.99, 11.05, 15.24], [4.64, 7.43, 15.28], [1.86, 12.71, 16.41], [1.04, 9.05, 16.42], [2.88, 7.61, 17.28], [5.74, 11.24, 17.14], [2.85, 10.51, 17.37], [0.07, 14.14, 17.42], [3.94, 12.71, 18.15], [4.74, 9.1, 18.19], [1.42, 11.09, 31.02], [2.86, 9.65, 31.11], [2.86, 9.65, 28.93], [1.42, 11.09, 28.92], [1.42, 11.09, 26.82], [2.86, 9.65, 26.82], [2.86, 9.65, 24.71], [1.42, 11.09, 24.75], [1.42, 11.1, 22.59], [2.85, 9.65, 22.64], [2.88, 9.64, 20.45], [1.42, 11.09, 20.58], [1.42, 8.21, 31.02], [2.86, 6.76, 31.11], [2.86, 6.76, 28.93], [1.42, 8.2, 28.92], [1.42, 8.2, 26.82], [2.86, 6.76, 26.82], [2.86, 6.76, 24.71], [1.42, 8.2, 24.75], [1.43, 8.21, 22.59], [2.85, 6.75, 22.64], [2.84, 6.78, 20.46], [1.42, 8.21, 20.59], [1.42, 5.32, 31.02], [2.86, 3.87, 31.11], [2.86, 3.87, 28.93], [1.42, 5.32, 28.92], [1.42, 5.32, 26.82], [2.86, 3.87, 26.82], [2.86, 3.88, 24.71], [1.42, 5.32, 24.75], [1.42, 5.32, 22.58], [2.85, 3.88, 22.64], [2.85, 3.88, 20.46], [1.4, 5.32, 20.6], [1.42, 2.43, 31.02], [2.86, 0.99, 31.11], [2.86, 0.99, 28.93], [1.42, 2.43, 28.92], [1.42, 2.43, 26.82], [2.86, 0.99, 26.82], [2.86, 0.99, 24.71], [1.42, 2.43, 24.75], [1.42, 2.43, 22.58], [2.85, 0.99, 22.63], [2.87, 0.99, 20.44], [1.43, 2.42, 20.59], [1.42, 13.98, 31.02], [2.86, 12.54, 31.11], [2.86, 12.53, 28.93], [1.42, 13.98, 28.92], [1.42, 13.98, 26.82], [2.86, 12.53, 26.82], [2.86, 12.54, 24.72], [1.42, 13.98, 24.75], [1.42, 13.98, 22.58], [2.85, 12.54, 22.65], [2.86, 12.52, 20.51], [1.42, 13.97, 20.57], [4.3, 11.09, 31.02], [5.74, 9.65, 31.11], [5.75, 9.65, 28.93], [4.3, 11.09, 28.92], [4.3, 11.09, 26.82], [5.75, 9.65, 26.82], [5.75, 9.65, 24.72], [4.31, 11.09, 24.74], [4.31, 11.1, 22.62], [5.75, 9.64, 22.65], [5.75, 9.68, 20.51], [4.31, 11.08, 20.69], [4.3, 8.21, 31.02], [5.74, 6.76, 31.11], [5.75, 6.76, 28.93], [4.3, 8.2, 28.92], [4.3, 8.2, 26.82], [5.75, 6.76, 26.82], [5.75, 6.76, 24.71], [4.3, 8.2, 24.74], [4.3, 8.2, 22.62], [5.75, 6.76, 22.64], [5.74, 6.78, 20.47], [4.28, 8.17, 20.69], [4.3, 5.32, 31.02], [5.74, 3.87, 31.11], [5.75, 3.87, 28.93], [4.3, 5.32, 28.92], [4.3, 5.32, 26.82], [5.75, 3.87, 26.82], [5.75, 3.87, 24.71], [4.3, 5.32, 24.74], [4.3, 5.32, 22.61], [5.75, 3.87, 22.63], [5.75, 3.86, 20.45], [4.33, 5.31, 20.64], [4.3, 2.43, 31.02], [5.74, 0.99, 31.11], [5.75, 0.99, 28.93], [4.3, 2.43, 28.92], [4.3, 2.43, 26.82], [5.75, 0.99, 26.82], [5.75, 0.99, 24.71], [4.3, 2.43, 24.74], [4.3, 2.43, 22.61], [5.75, 0.99, 22.65], [5.75, 0.96, 20.48], [4.28, 2.46, 20.67], [4.3, 13.98, 31.02], [5.74, 12.54, 31.11], [5.75, 12.53, 28.93], [4.3, 13.98, 28.92], [4.3, 13.98, 26.82], [5.75, 12.53, 26.82], [5.75, 12.54, 24.71], [4.3, 13.98, 24.74], [4.31, 13.98, 22.62], [5.75, 12.54, 22.64], [5.72, 12.54, 20.4], [4.3, 14.0, 20.69]], "relaxed_positions_A": [[1.9, 0.42, 7.29], [1.0, 4.03, 7.29], [2.86, 2.59, 8.15], [0.03, 6.2, 8.15], [2.81, 5.48, 8.39], [0.08, 1.88, 8.39], [3.95, 0.41, 9.08], [4.71, 4.02, 9.08], [1.78, 2.06, 10.28], [1.1, 5.67, 10.28], [2.93, 4.19, 11.08], [5.72, 0.58, 11.08], [2.88, 7.17, 11.41], [0.01, 3.56, 11.41], [3.95, 2.08, 12.23], [4.7, 5.69, 12.23], [1.79, 3.78, 13.31], [1.08, 0.18, 13.3], [2.89, 5.89, 14.12], [5.73, 2.3, 14.14], [2.83, 1.66, 14.47], [0.02, 5.26, 14.52], [3.95, 3.79, 15.31], [4.67, 0.18, 15.25], [1.78, 5.42, 16.45], [1.08, 1.84, 16.44], [2.92, 0.36, 17.23], [5.72, 3.98, 17.37], [2.84, 3.21, 17.57], [5.72, 6.82, 17.54], [3.78, 5.43, 18.28], [4.81, 1.76, 18.17], [1.9, 7.64, 7.29], [1.0, 11.25, 7.29], [2.86, 9.81, 8.15], [0.03, 13.42, 8.15], [2.81, 12.7, 8.39], [0.08, 9.09, 8.39], [3.95, 7.63, 9.08], [4.71, 11.23, 9.08], [1.78, 9.28, 10.28], [1.1, 12.89, 10.28], [2.93, 11.41, 11.08], [5.72, 7.8, 11.08], [2.88, 14.39, 11.41], [0.01, 10.78, 11.41], [3.95, 9.3, 12.23], [4.7, 12.91, 12.23], [1.8, 10.98, 13.3], [1.07, 7.36, 13.31], [2.91, 13.11, 14.11], [5.74, 9.48, 14.11], [2.83, 8.87, 14.48], [0.06, 12.49, 14.46], [4.01, 10.99, 15.25], [4.63, 7.38, 15.29], [1.86, 12.63, 16.42], [1.03, 8.99, 16.44], [2.86, 7.58, 17.32], [5.75, 11.19, 17.19], [2.85, 10.44, 17.4], [0.07, 14.04, 17.41], [3.93, 12.63, 18.15], [4.74, 9.07, 18.19], [1.43, 11.1, 31.11], [2.87, 9.65, 31.2], [2.88, 9.65, 29.02], [1.43, 11.09, 29.02], [1.43, 11.09, 26.91], [2.88, 9.65, 26.91], [2.87, 9.65, 24.77], [1.43, 11.1, 24.81], [1.43, 11.1, 22.59], [2.87, 9.65, 22.68], [2.91, 9.64, 20.35], [1.43, 11.1, 20.6], [1.43, 8.21, 31.11], [2.87, 6.76, 31.2], [2.88, 6.76, 29.02], [1.43, 8.21, 29.02], [1.43, 8.21, 26.91], [2.88, 6.76, 26.91], [2.87, 6.76, 24.77], [1.44, 8.2, 24.82], [1.44, 8.19, 22.58], [2.87, 6.73, 22.68], [2.87, 6.75, 20.39], [1.44, 8.21, 20.61], [1.43, 5.32, 31.11], [2.87, 3.88, 31.2], [2.88, 3.88, 29.02], [1.43, 5.32, 29.02], [1.43, 5.32, 26.91], [2.88, 3.88, 26.91], [2.87, 3.88, 24.78], [1.43, 5.32, 24.85], [1.41, 5.3, 22.56], [2.86, 3.89, 22.69], [2.88, 3.9, 20.39], [1.4, 5.3, 20.6], [1.43, 2.44, 31.11], [2.87, 0.99, 31.2], [2.88, 0.99, 29.02], [1.43, 2.43, 29.02], [1.43, 2.43, 26.91], [2.88, 0.99, 26.91], [2.87, 0.99, 24.78], [1.44, 2.43, 24.85], [1.44, 2.44, 22.55], [2.86, 1.0, 22.72], [2.91, 1.02, 20.1], [1.44, 2.43, 20.59], [1.43, 13.98, 31.11], [2.87, 12.54, 31.2], [2.88, 12.54, 29.02], [1.43, 13.98, 29.02], [1.43, 13.98, 26.91], [2.88, 12.54, 26.91], [2.87, 12.54, 24.77], [1.43, 13.98, 24.83], [1.44, 14.01, 22.57], [2.87, 12.54, 22.68], [2.88, 12.54, 20.5], [1.45, 13.99, 20.58], [4.32, 11.1, 31.11], [5.75, 9.65, 31.2], [5.76, 9.65, 29.02], [4.32, 11.09, 29.02], [4.32, 11.09, 26.91], [5.76, 9.65, 26.91], [5.76, 9.65, 24.77], [4.32, 11.09, 24.8], [4.32, 11.09, 22.63], [5.76, 9.64, 22.68], [5.76, 9.66, 20.48], [4.32, 11.08, 20.69], [4.32, 8.21, 31.11], [5.75, 6.76, 31.2], [5.76, 6.76, 29.02], [4.32, 8.21, 29.02], [4.32, 8.21, 26.91], [5.76, 6.76, 26.91], [5.76, 6.76, 24.78], [4.32, 8.2, 24.81], [4.31, 8.18, 22.62], [5.78, 6.76, 22.7], [5.76, 6.77, 20.3], [4.29, 8.15, 20.71], [4.32, 5.32, 31.11], [5.75, 3.88, 31.2], [5.76, 3.88, 29.02], [4.32, 5.32, 29.02], [4.32, 5.32, 26.91], [5.76, 3.88, 26.91], [5.77, 3.88, 24.78], [4.32, 5.32, 24.82], [4.35, 5.3, 22.61], [5.77, 3.86, 22.74], [5.78, 3.83, 20.1], [4.41, 5.29, 20.7], [4.32, 2.44, 31.11], [5.75, 0.99, 31.2], [5.76, 0.99, 29.02], [4.32, 2.43, 29.02], [4.32, 2.43, 26.91], [5.76, 0.99, 26.91], [5.76, 0.99, 24.77], [4.32, 2.44, 24.82], [4.31, 2.45, 22.6], [5.76, 1.0, 22.68], [5.74, 0.98, 20.45], [4.29, 2.48, 20.7], [4.32, 13.98, 31.11], [5.75, 12.54, 31.2], [5.76, 12.54, 29.02], [4.32, 13.98, 29.02], [4.32, 13.98, 26.91], [5.76, 12.54, 26.91], [5.76, 12.54, 24.76], [4.32, 13.98, 24.81], [4.31, 14.02, 22.61], [5.76, 12.55, 22.66], [5.72, 12.54, 20.35], [4.3, 14.03, 20.68]], "largest_force_eV_per_A": 0.055}, "run_times": ["structure search with the learned potential PET-MAD and D3 (184 atoms): 417 s on 16 vCPUs (AMD EPYC).", "r²SCAN+rVV10 relaxation of a slab in our DFT code, 5 runs (64 to 184 atoms): 171 to 1,796 s each on 16 vCPUs (Intel Xeon).", "r²SCAN+rVV10 single point of a slab in our DFT code, 5 runs (64 to 184 atoms): 66 to 355 s each on 16 vCPUs (Intel Xeon)."]}